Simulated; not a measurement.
{"series": "Crystals in Pnma with 4 Pd, 4 Y and 4 X in the primitive cell: Hall coefficients", "what_changes": "the element X, and at times its site or the structure's type", "about": "These values are gathered from the members' own records, and the series may have further members that aren't given here. A pair of members is compared in the methods that have both. The methods disagree on it if two put it in opposite orders, each by more than any stated margin, and it's otherwise too close to tell if one is within that margin. Signs are counted likewise. A percentage is null where the mean size is within the margin. Agreement between methods doesn't show that they're right.", "quantities": [{"quantity": "the mean weak-field Hall coefficient at 295 K, for equal mean free paths, in 1e-10 m³/C", "methods_and_checks": ["Plane-wave PAW DFT, on perfect crystals at zero pressure, some of which may really be disordered, or stable only at another pressure or temperature. The main method is r²SCAN. Every method takes the main one's 0 K lattice. The transport is semiclassical, and the scattering isn't calculated: all states are assumed to have equal paths. The mean is a third of the Hall tensor's trace, and is negative for electrons. Our Hall coefficients missed their lab check, which was fixed beforehand for equal paths. In 15 nonmagnetic compounds at room temperature, two of them silicides and none an aluminide, the main method's differed from the measured ones by a median 59%, with one sign wrong, and 5 of 14 elements' signs were wrong too. For equal times the compounds' differed by 57%, with no sign wrong. With the phonons' own scattering they differed by 39%, with no sign wrong, in the 14 that gave a value. Most of the measurements are of films or were read off figures, and three doubtful ones were left out. Other studies of three of our worst misses, which we looked for only afterwards, differ from those used by up to tenfold and lie nearer to ours, so these figures may overstate our errors up to twofold."], "members": [{"member": "YPdAl (Pnma)", "note": "In HSE06 the program warned of a possible lower state, with a gap or unpaired spins, though true metals can get that warning too. None was searched for. For a field along at least one axis, the Hall coefficient's sign depends on the scattering. In r²SCAN its bands' parts of the mean Hall coefficient for equal paths nearly cancel, so unequal scattering could change even its sign.", "r²SCAN": -1.55, "PBEsol": -1.05, "LAK": -1.72, "HSE06": -1.66, "r²SCAN with spin–orbit coupling": -1.61}, {"member": "YPdZn (Pnma)", "note": "In HSE06 the program warned of a possible lower state, with a gap or unpaired spins, though true metals can get that warning too. None was searched for. In r²SCAN its ρλ differs 3.6-fold between directions, so a polycrystal's Hall coefficient can lie far from this mean.", "r²SCAN": 2.09, "PBEsol": 1.83, "LAK": 2.21, "HSE06": 2.21, "r²SCAN with spin–orbit coupling": 2.21}, {"member": "YPdGa (Pnma)", "note": "In HSE06 the program warned of a possible lower state, with a gap or unpaired spins, though true metals can get that warning too. None was searched for. In r²SCAN its bands' parts of the mean Hall coefficient for equal paths nearly cancel, so unequal scattering could change even its sign.", "r²SCAN": -1.1, "PBEsol": -1.09, "LAK": -1.8, "HSE06": -0.941, "r²SCAN with spin–orbit coupling": -1.13}, {"member": "YPdSn (Pnma)", "note": "In HSE06 the program warned of a possible lower state, with a gap or unpaired spins, though true metals can get that warning too. None was searched for. For a field along at least one axis, the Hall coefficient's sign depends on the scattering.", "r²SCAN": 2.74, "PBEsol": 2.92, "LAK": 2.78, "HSE06": 2.87, "r²SCAN with spin–orbit coupling": 2.7}], "agreement": {"margin": 0.05, "all methods": {"on_each_member's_sign": {"agree": 4, "disagree": 0}, "on_each_pair's_order": {"agree": 5, "disagree": 1}}, "PBEsol against r²SCAN": {"on_each_member's_sign": {"agree": 4, "disagree": 0}, "on_each_pair's_order": {"agree": 5, "disagree": 0, "too_close_to_tell": 1}, "mean_difference": 0.107, "mean_absolute_difference_as_percent_of_the_mean_size": 12.7, "mean_absolute_difference_in_changes_between_members_as_percent_of_their_mean_size": 15.3}, "LAK against r²SCAN": {"on_each_member's_sign": {"agree": 4, "disagree": 0}, "on_each_pair's_order": {"agree": 5, "disagree": 1}, "mean_difference": -0.178, "mean_absolute_difference_as_percent_of_the_mean_size": 13.8, "mean_absolute_difference_in_changes_between_members_as_percent_of_their_mean_size": 16.6}, "HSE06 against r²SCAN": {"on_each_member's_sign": {"agree": 4, "disagree": 0}, "on_each_pair's_order": {"agree": 6, "disagree": 0}, "mean_difference": 0.0748, "mean_absolute_difference_as_percent_of_the_mean_size": 6.9, "mean_absolute_difference_in_changes_between_members_as_percent_of_their_mean_size": 5.1}, "r²SCAN with spin–orbit coupling against r²SCAN": {"on_each_member's_sign": {"agree": 4, "disagree": 0}, "on_each_pair's_order": {"agree": 6, "disagree": 0}, "mean_difference": -0.0025, "mean_absolute_difference_as_percent_of_the_mean_size": 3.3, "mean_absolute_difference_in_changes_between_members_as_percent_of_their_mean_size": 3.4}}}, {"quantity": "the mean weak-field Hall coefficient at 295 K, for equal relaxation times, in 1e-10 m³/C", "methods_and_checks": ["Plane-wave PAW DFT, on perfect crystals at zero pressure, some of which may really be disordered, or stable only at another pressure or temperature. The main method is r²SCAN. Every method takes the main one's 0 K lattice. The transport is semiclassical, and the scattering isn't calculated: all states are assumed to have equal times. The mean is a third of the Hall tensor's trace, and is negative for electrons. Our Hall coefficients missed their lab check, which was fixed beforehand for equal paths. In 15 nonmagnetic compounds at room temperature, two of them silicides and none an aluminide, the main method's differed from the measured ones by a median 59%, with one sign wrong, and 5 of 14 elements' signs were wrong too. For equal times the compounds' differed by 57%, with no sign wrong. With the phonons' own scattering they differed by 39%, with no sign wrong, in the 14 that gave a value. Most of the measurements are of films or were read off figures, and three doubtful ones were left out. Other studies of three of our worst misses, which we looked for only afterwards, differ from those used by up to tenfold and lie nearer to ours, so these figures may overstate our errors up to twofold."], "members": [{"member": "YPdAl (Pnma)", "note": "In HSE06 the program warned of a possible lower state, with a gap or unpaired spins, though true metals can get that warning too. None was searched for. For a field along at least one axis, the Hall coefficient's sign depends on the scattering. In r²SCAN its bands' parts of the mean Hall coefficient for equal paths nearly cancel, so unequal scattering could change even its sign.", "r²SCAN": -0.875, "PBEsol": 0.526, "LAK": -1.33, "HSE06": -1.05, "r²SCAN with spin–orbit coupling": -1.11}, {"member": "YPdZn (Pnma)", "note": "In HSE06 the program warned of a possible lower state, with a gap or unpaired spins, though true metals can get that warning too. None was searched for. In r²SCAN its ρλ differs 3.6-fold between directions, so a polycrystal's Hall coefficient can lie far from this mean.", "r²SCAN": 2.87, "PBEsol": 2.68, "LAK": 2.75, "HSE06": 2.91, "r²SCAN with spin–orbit coupling": 3.13}, {"member": "YPdGa (Pnma)", "note": "In HSE06 the program warned of a possible lower state, with a gap or unpaired spins, though true metals can get that warning too. None was searched for. In r²SCAN its bands' parts of the mean Hall coefficient for equal paths nearly cancel, so unequal scattering could change even its sign.", "r²SCAN": -1.71, "PBEsol": -1.54, "LAK": -2.0, "HSE06": -1.47, "r²SCAN with spin–orbit coupling": -1.77}, {"member": "YPdSn (Pnma)", "note": "In HSE06 the program warned of a possible lower state, with a gap or unpaired spins, though true metals can get that warning too. None was searched for. For a field along at least one axis, the Hall coefficient's sign depends on the scattering.", "r²SCAN": 4.2, "PBEsol": 4.04, "LAK": 4.16, "HSE06": 4.21, "r²SCAN with spin–orbit coupling": 4.26}], "agreement": {"margin": 0.05, "all methods": {"on_each_member's_sign": {"agree": 3, "disagree": 1}, "on_each_pair's_order": {"agree": 6, "disagree": 0}}, "PBEsol against r²SCAN": {"on_each_member's_sign": {"agree": 3, "disagree": 1}, "on_each_pair's_order": {"agree": 6, "disagree": 0}, "mean_difference": 0.305, "mean_absolute_difference_as_percent_of_the_mean_size": 19.9, "mean_absolute_difference_in_changes_between_members_as_percent_of_their_mean_size": 23.8}, "LAK against r²SCAN": {"on_each_member's_sign": {"agree": 4, "disagree": 0}, "on_each_pair's_order": {"agree": 6, "disagree": 0}, "mean_difference": -0.226, "mean_absolute_difference_as_percent_of_the_mean_size": 9.4, "mean_absolute_difference_in_changes_between_members_as_percent_of_their_mean_size": 6.6}, "HSE06 against r²SCAN": {"on_each_member's_sign": {"agree": 4, "disagree": 0}, "on_each_pair's_order": {"agree": 6, "disagree": 0}, "mean_difference": 0.0287, "mean_absolute_difference_as_percent_of_the_mean_size": 4.8, "mean_absolute_difference_in_changes_between_members_as_percent_of_their_mean_size": 5.9}, "r²SCAN with spin–orbit coupling against r²SCAN": {"on_each_member's_sign": {"agree": 4, "disagree": 0}, "on_each_pair's_order": {"agree": 6, "disagree": 0}, "mean_difference": 0.00625, "mean_absolute_difference_as_percent_of_the_mean_size": 6.4, "mean_absolute_difference_in_changes_between_members_as_percent_of_their_mean_size": 7.5}}}, {"quantity": "the transverse magnetoresistance at 295 K, in 10 T and for a path of 10 nm, in %", "methods_and_checks": ["Plane-wave PAW DFT, on perfect crystals at zero pressure, some of which may really be disordered, or stable only at another pressure or temperature. The main method is r²SCAN. Every method takes the main one's 0 K lattice. The transport is semiclassical, and the scattering isn't calculated: all states are assumed to have equal paths. It's a mean over three axes at right angles, and has no lab check."], "members": [{"member": "YPdAl (Pnma)", "note": "In HSE06 the program warned of a possible lower state, with a gap or unpaired spins, though true metals can get that warning too. None was searched for.", "r²SCAN": 2.1, "PBEsol": 2.2, "LAK": 2.0, "HSE06": 2.1, "r²SCAN with spin–orbit coupling": 3.0}, {"member": "YPdZn (Pnma)", "note": "In HSE06 the program warned of a possible lower state, with a gap or unpaired spins, though true metals can get that warning too. None was searched for.", "r²SCAN": 2.0, "PBEsol": 2.1, "LAK": 1.8, "HSE06": 2.0, "r²SCAN with spin–orbit coupling": 2.7}, {"member": "YPdGa (Pnma)", "note": "In HSE06 the program warned of a possible lower state, with a gap or unpaired spins, though true metals can get that warning too. None was searched for.", "r²SCAN": 2.3, "PBEsol": 2.4, "LAK": 2.3, "HSE06": 2.3, "r²SCAN with spin–orbit coupling": 3.3}, {"member": "YPdSn (Pnma)", "note": "In HSE06 the program warned of a possible lower state, with a gap or unpaired spins, though true metals can get that warning too. None was searched for.", "r²SCAN": 2.4, "PBEsol": 2.4, "LAK": 2.4, "HSE06": 2.4, "r²SCAN with spin–orbit coupling": 3.1}], "agreement": {"margin": 0.01, "all methods": {"on_each_member's_sign": {"agree": 4, "disagree": 0}, "on_each_pair's_order": {"agree": 5, "disagree": 1}}, "PBEsol against r²SCAN": {"on_each_member's_sign": {"agree": 4, "disagree": 0}, "on_each_pair's_order": {"agree": 5, "disagree": 0, "too_close_to_tell": 1}, "mean_difference": 0.075, "mean_absolute_difference_as_percent_of_the_mean_size": 3.4, "mean_absolute_difference_in_changes_between_members_as_percent_of_their_mean_size": 21.4}, "LAK against r²SCAN": {"on_each_member's_sign": {"agree": 4, "disagree": 0}, "on_each_pair's_order": {"agree": 6, "disagree": 0}, "mean_difference": -0.075, "mean_absolute_difference_as_percent_of_the_mean_size": 3.4, "mean_absolute_difference_in_changes_between_members_as_percent_of_their_mean_size": 50.0}, "HSE06 against r²SCAN": {"on_each_member's_sign": {"agree": 4, "disagree": 0}, "on_each_pair's_order": {"agree": 6, "disagree": 0}, "mean_difference": 0.0, "mean_absolute_difference_as_percent_of_the_mean_size": 0.0, "mean_absolute_difference_in_changes_between_members_as_percent_of_their_mean_size": 0.0}, "r²SCAN with spin–orbit coupling against r²SCAN": {"on_each_member's_sign": {"agree": 4, "disagree": 0}, "on_each_pair's_order": {"agree": 5, "disagree": 1}, "mean_difference": 0.825, "mean_absolute_difference_as_percent_of_the_mean_size": 37.5, "mean_absolute_difference_in_changes_between_members_as_percent_of_their_mean_size": 78.6}}}]}